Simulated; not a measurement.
{"material": "amorphous Al₆₄Y₃₆ oxide", "nominal_atomic_percent": {"Al": 25.6, "O": 60.0, "Y": 14.4}, "how_its_cells_were_made": "The learned potential PET-MAD-S 1.6 cooled 6 melts of about 100 atoms (starting temperature 3400 to 4100 K) at 76 to 91 K/ps, with its pressure corrected to DFT's, to 45% of their starting temperature, and then to 300 K in a few ps. VASP, in r²SCAN+rVV10 without spin, then relaxed each glass's atoms and volume at 0 K. Springs kept the hot anions from pairing. So fast a quench leaves more disorder than a real glass has, and the composition may really crystallise or unmix.", "cell": "Number 2 of 6. One cell's values scatter about the glass's.", "atoms_in_the_cell": {"Al": 25, "O": 60, "Y": 15}, "structure": {"method": "A learned potential's quench, last relaxed in r²SCAN+rVV10 by our DFT code.", "cubic_cell_side_angstrom": 10.663, "positions_angstrom": {"Al": [[2.24, 6.88, 7.16], [0.32, 3.06, 10.43], [2.39, 10.05, 3.21], [8.76, 4.69, 0.53], [7.45, 7.48, 6.7], [4.32, 7.22, 10.53], [3.11, 2.46, 0.75], [5.04, 0.9, 2.51], [7.1, 1.7, 4.53], [5.01, 3.93, 3.16], [6.02, 8.82, 2.2], [3.73, 9.72, 7.72], [0.5, 0.84, 1.46], [5.04, 7.11, 7.6], [8.05, 9.2, 4.21], [6.77, 9.91, 8.8], [7.36, 7.23, 9.54], [1.43, 7.2, 10.01], [9.0, 3.85, 5.55], [5.36, 2.19, 8.89], [5.16, 9.88, 4.83], [1.69, 7.59, 2.31], [4.09, 1.59, 6.08], [10.47, 3.78, 2.74], [2.52, 5.09, 1.51]], "O": [[7.69, 8.32, 2.63], [4.26, 4.5, 4.67], [10.06, 4.54, 10.06], [9.19, 4.87, 2.24], [10.36, 2.52, 1.42], [7.49, 8.86, 10.17], [6.02, 5.19, 2.44], [0.65, 7.85, 7.03], [3.83, 5.56, 0.11], [6.06, 6.47, 6.24], [6.83, 10.45, 4.7], [6.31, 8.55, 7.55], [10.58, 0.68, 6.79], [1.39, 3.87, 7.36], [4.33, 10.49, 6.26], [7.64, 3.33, 0.46], [7.43, 4.29, 4.81], [2.97, 8.03, 9.78], [5.7, 2.14, 5.67], [10.48, 1.96, 9.17], [3.74, 3.67, 1.96], [3.9, 0.98, 1.29], [8.35, 6.86, 8.09], [5.61, 6.78, 9.33], [2.09, 9.24, 1.62], [3.93, 2.17, 7.77], [8.42, 10.12, 8.0], [0.03, 8.25, 9.93], [5.86, 2.32, 3.13], [8.17, 7.7, 5.15], [9.74, 10.57, 1.05], [3.06, 6.44, 2.65], [1.59, 6.1, 8.66], [4.04, 0.04, 3.7], [1.4, 4.4, 2.81], [8.41, 1.42, 3.27], [2.13, 8.52, 4.06], [1.17, 0.65, 3.08], [4.9, 8.32, 1.02], [6.32, 10.55, 1.91], [3.61, 8.09, 7.03], [9.85, 5.53, 5.54], [2.19, 10.31, 8.38], [7.8, 6.13, 0.18], [4.86, 10.05, 9.04], [8.8, 3.87, 7.32], [8.41, 2.0, 5.71], [5.91, 3.86, 8.55], [4.39, 2.81, 10.22], [1.42, 6.45, 0.88], [1.71, 1.27, 0.25], [10.37, 3.24, 4.43], [2.48, 1.98, 5.55], [1.94, 3.76, 0.1], [3.9, 5.71, 7.39], [10.59, 7.58, 2.69], [9.71, 9.58, 4.48], [2.0, 6.21, 5.53], [6.76, 1.13, 9.08], [5.34, 8.4, 3.89]], "Y": [[8.67, 1.7, 7.88], [9.39, 8.44, 1.03], [10.17, 5.41, 7.86], [1.52, 1.7, 7.69], [3.11, 4.35, 8.83], [0.07, 7.55, 4.9], [3.88, 6.81, 4.52], [5.84, 4.56, 0.16], [10.2, 0.97, 4.66], [7.77, 5.97, 3.49], [10.5, 9.51, 8.11], [1.84, 4.05, 5.05], [5.85, 4.27, 6.4], [8.0, 1.3, 1.24], [3.17, 10.11, 10.56]]}}, "density": {"method": "The volume that VASP's r²SCAN+rVV10 gave after the learned potential's quench.", "known_error": "It was 4% from the measured density (root mean square) in 45 oxide glasses and dense films.", "g_per_cm3": 4.07}, "thermal_conductivity": {"method": "Calculated by the harmonic theory of Allen and Feldman, in r²SCAN+rVV10 without spin, by our plane-wave PAW DFT code. That relaxed the cell's atoms again at its volume, to 0.003 eV/Å, and found its force constants by perturbation theory, at 500 eV and Γ. They were interpolated to 4×4×4 wavevectors, with the long-ranged forces of the Born charges. A mode's diffusivity sums its couplings to the others by the heat flux, and we gave that sum's delta function a Gaussian's standard deviation of 1.3 meV, which is four spacings of the lower half of the modes. The modes have Bose–Einstein statistics, and the structure is frozen at every temperature. Anharmonicity, the long free paths of sound waves, any electrons' heat and a film's interfaces are left out.", "known_error": "It usually reads low, and it failed its check on films. For about 55 bulk oxide glasses at room temperature, it gave a median 0.8 of the measured value, and 0.65 to 1.1 for eight in ten. About a quarter of those were measured as diffusivities, which we multiplied by our own heat capacities. For 19 oxide and nitride films the median was 0.8 too, but that range was 0.5 to 1.6, and it predicted the changes between one laboratory's films no better than assuming none. In–Zn and In–Ga–Zn oxides read 0.45 to 0.75, and no oxide of Hf or Zr could be checked. Other temperatures are nearly unchecked, and the cold values can be much lower still, as Si₃N₄'s was at 100 K.", "cautions": ["Some of these results are doubtful; see the notes after them."], "at_300_k_w_per_m_k": 1.03, "along_x_y_and_z_at_300_k_w_per_m_k": [1.02, 1.06, 1.0], "by_temperature_w_per_m_k": {"100 K": 0.474, "150 K": 0.682, "200 K": 0.835, "250 K": 0.947, "300 K": 1.03, "400 K": 1.13, "500 K": 1.19, "600 K": 1.23}, "notes_on_the_results": {"cautions": ["In this cell, some interpolated modes away from Γ are imaginary, and are left out."]}}, "dielectric_response": {"method": "Perturbation theory in r²SCAN+rVV10 by our DFT code, on a shifted 2×2×2 mesh, with the ions' part from the harmonic modes at Γ. One soft mode can dominate that part in a cell.", "known_error": "These weren't themselves checked against measurements. In 356 oxide cells both constants were a median 2% above those of a method in VASP, whose static constant erred by about 25% against measured oxides. That one was 1.6 to 1.8 times too high for five of nine films with much La or Zr, and only 0.4 to 0.6 of the four highest measured constants, those of Nb₂O₅, SrTa₂O₆, LaLuO₃ and a bismuth borate.", "electronic_dielectric_constant": 3.28, "static_dielectric_constant": 15.3, "mean_born_charges_e": {"Al": 2.75, "O": -2.06, "Y": 3.66}}, "run_times": ["r²SCAN+rVV10 relaxation, perturbation theory with a field and Allen–Feldman sums in our DFT code (100 atoms): 476 s on 16 vCPUs (AMD EPYC)."]}